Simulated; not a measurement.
{"formula": "NpRh2Si2", "space_group": "I4/mmm", "property": "relaxed structure and formation energy", "method": {"name": "r²SCAN", "program": "dft", "known_error": "On compounds of Pa to Cm in our tests, with or without rVV10, it missed over 50 measured formation enthalpies by 0.07 to 0.08 eV per atom and 147 volumes by 2.2% on average."}, "notes": ["A learned potential took the relaxation's first steps, and DFT finished it. No distortion of lower symmetry was looked for, except any that an order of spins or orbitals brings, so the crystal may be unstable against one.", "The values with spin–orbit coupling rest on a further run, with no atom moved and the spins started along c. All the others leave it out. With Pa to Cm we haven't tested the coupling's effect on the formation energy, which can differ much between functionals.", "The hull is built from a list of measured and predicted phases of these elements, in the same method. Most of those were relaxed by a learned potential and then loosely by DFT, which in a few left the potential's cell as it was.", "In our tests the cohesive energies of 22 transition metals missed by 0.4 eV per atom on average, and a compound carries its elements' errors in proportion.", "In our tests the cohesive energies of Th to Cm missed by up to 1 eV per atom.", "The states at the Fermi level are averaged over about 0.1 eV.", "The formation energy is relative to α-Np, fcc Rh and diamond Si.", "A partly filled 5f shell has several states in r²SCAN, and a calculation can end in one that is up to 0.1 eV per atom above the lowest, with another gap and another ranking of the magnetic orders. In our tests, r²SCAN's volumes for metals with moments on uranium, plutonium or americium ran from 6% too small to 15% too large.", "The moments on neptunium are the spins alone, without the orbital moment, which opposes the spin and is usually as large or larger. The real moments on neptunium, and their order, may be quite different, and in many such metals they vanish.", "Neptunium has no stable isotope, so this crystal is radioactive.", "DFT can miss strong correlation in the 5f bands of neptunium, so the real states at the Fermi level may be quite different.", "r²SCAN can give a metal moments that are too large, or that the real one lacks, and can choose the wrong order."], "caution": "Some of these results are doubtful; see the notes after them.", "structure": {"cell": {"a": 4.067, "c": 10.056}, "sites": [["Np", "2a", 0, 0, 0], ["Rh", "4d", 0, 0.5, 0.25], ["Si", "4e", 0, 0, 0.3779]], "relaxed_in": "r²SCAN", "before_relaxation": {"source": "a calculated one from the Materials Project", "space_group": "I4/mmm", "cell": {"a": 4.041, "c": 10.221}, "sites": [["Np", "2a", 0, 0, 0], ["Rh", "4d", 0, 0.5, 0.25], ["Si", "4e", 0, 0, 0.3761]]}}, "values": {"formation_energy_eV_per_atom": -1.04, "energy_above_hull_meV_per_atom": 0, "cohesive_energy_eV_per_atom": 5.96, "band_gap_eV": 0.0, "states_at_fermi_level_per_eV_per_atom": 0.54, "unenhanced_sommerfeld_coefficient_mJ_per_K2_per_mol_of_atoms": 1.28, "density_g_per_cm3": 9.96, "volume_Å3_per_atom": 16.63, "magnetic_order": "antiferromagnetic", "kind_of_order_is_decided_in_this_method": true, "net_moment_μB_per_formula_unit": 0.0, "formation_energy_with_spin_orbit_eV_per_atom": -1.02, "band_gap_with_spin_orbit_eV": 0.0, "states_at_fermi_level_with_spin_orbit_per_eV_per_atom": 0.59, "dimensions_of_bonding": 3, "is_polar": false, "nearest_neighbours_Å": {"Rh–Si": 2.41, "Np–Si": 3.13}, "neighbours": {"Np": "8 Si at 3.13 Å and 8 Rh at 3.23 Å", "Rh": "4 Si at 2.41 Å, 4 Rh at 2.88 Å and 4 Np at 3.23 Å", "Si": "4 Rh at 2.41 Å, 1 Si at 2.46 Å and 4 Np at 3.13 Å"}, "lowest_mixture_of_other_formulas": [{"formula": "NpRh6Si4", "space_group": "P-6m2", "share_of_atoms": 0.367, "formation_energy_eV_per_atom": -0.982, "structure_is_from": "Alexandria"}, {"formula": "Np2Rh3Si5", "space_group": "Ibam", "share_of_atoms": 0.333, "formation_energy_eV_per_atom": -0.921, "structure_is_from": "Alexandria"}, {"formula": "NpRhSi", "space_group": "Pnma", "share_of_atoms": 0.3, "formation_energy_eV_per_atom": -0.911, "structure_is_by_analogy": true}], "energy_above_that_mixture_meV_per_atom": -100}, "notes_on_the_results": {"notes": ["Learned potentials relaxed some other structures of this formula and put them higher, and DFT didn't calculate them, so one may still be lower. The nearest is in space group P4/nmm, and is estimated to lie about 50 meV per atom higher.", "The relaxed crystal is itself among the listed phases, one from the Materials Project, and the Materials Project or the COD lists a sample in its space group."]}, "run_times": {"relaxation_and_ground_state": ["r²SCAN single point, 6 runs (spin-polarised): from 8 s (5 atoms, 128 k-points) to 33 s (5 atoms, 1,125 k-points) on 4 vCPUs (AMD EPYC), summing to 2.2 min.", "r²SCAN single point, 4 runs (10 atoms, spin-polarised): from 20 s (288 k-points, light settings) to 5.4 min (576 k-points) on 16 vCPUs (AMD EPYC), summing to 12 min.", "r²SCAN relaxation (5 atoms, 512 k-points, spin-polarised, 7 steps): 76 s on 4 vCPUs (AMD EPYC).", "r²SCAN relaxation, 2 runs (10 atoms, 240 k-points, spin-polarised): 3.3 min (11 steps) and 7.2 min (8 steps) on 16 vCPUs (AMD EPYC).", "r²SCAN relaxation (10 atoms, 576 k-points, spin-polarised, 10 steps): 18 min on 32 vCPUs (AMD EPYC).", "r²SCAN relaxation, with its SCF unconverged, 2 runs (10 atoms, spin-polarised): 86 s (240 k-points) and 2.8 min (576 k-points) on 16 vCPUs (AMD EPYC).", "r²SCAN single point with band energies (10 atoms, 576 k-points, bands at 432 k-points, spin-polarised): 7.6 min on 16 vCPUs (AMD EPYC).", "r²SCAN single point with density of states (10 atoms, 144 k-points, 1,152-point k-mesh for the density of states, spin-polarised): 2.9 min on 16 vCPUs (AMD EPYC).", "r²SCAN+SOC single point with density of states (10 atoms, 144 k-points, 1,152-point k-mesh for the density of states): 20 min on 16 vCPUs (AMD EPYC).", "Together these used 25 vCPU-hours."]}}